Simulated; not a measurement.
{"formula": "Pt6CuAl", "space_group": "P4/mmm", "property": "relaxed structure and formation energy", "method": {"name": "r²SCAN", "program": "our DFT code", "known_error": "On alloys and other crystals with few anions or none in our tests, it missed measured formation enthalpies by 0.05 eV per atom and volumes by 1.5% on average. Its competing phases and elements may have used any of our builds. Put on one zero, their energies agreed within 0.13 meV per atom in nine of ten, but about one magnetic run in fifty ended in another state."}, "notes": ["A learned potential took the relaxation's first steps, and DFT finished it. No distortion of lower symmetry was looked for, except any that an order of spins or orbitals brings, so the crystal may be unstable against one.", "The values with spin–orbit coupling rest on a further run, with no atom moved. All the others leave it out. In our tests on six compounds, our DFT code and VASP differed by 0.01 eV per atom on average in the coupling's effect on the formation energy.", "The hull is built from a list of measured and predicted phases of these elements, in the same method. Most of those were relaxed by a learned potential and then loosely by DFT, which in a few left the potential's cell as it was.", "In our tests the cohesive energies of 22 transition metals missed by 0.4 eV per atom on average, and a compound carries its elements' errors in proportion.", "The states at the Fermi level are averaged over about 0.1 eV.", "A label such as Pt1 counts that element's sites, in the structure's order.", "The formation energy is relative to fcc Pt, fcc Cu and fcc Al.", "Our list of phases has no other structure of this formula, so none was compared."], "values": {"formation_energy_eV_per_atom": -0.413, "energy_above_hull_meV_per_atom": 25, "cohesive_energy_eV_per_atom": 5.61, "band_gap_eV": 0.0, "states_at_fermi_level_per_eV_per_atom": 0.95, "unenhanced_sommerfeld_coefficient_mJ_per_K2_per_mol_of_atoms": 2.24, "density_g_per_cm3": 17.95, "volume_Å3_per_atom": 14.59, "magnetic_order": "none", "formation_energy_with_spin_orbit_eV_per_atom": -0.393, "band_gap_with_spin_orbit_eV": 0.0, "states_at_fermi_level_with_spin_orbit_per_eV_per_atom": 0.98, "dimensions_of_bonding": 3, "is_polar": false, "nearest_neighbours_Å": {"Pt–Al": 2.74, "Pt–Cu": 2.74, "Pt–Pt": 2.74}, "neighbours": {"Pt1": "4 Cu at 2.74 Å and 8 Pt at 2.75 Å [cuboctahedron]", "Pt2": "8 Pt at 2.74 Å and 4 Al at 2.74 Å [cuboctahedron]", "Pt3": "8 Pt (6 at 2.74 and 2 at 2.75 Å), 2 Al at 2.74 Å and 2 Cu at 2.75 Å [cuboctahedron]", "Cu": "12 Pt (4 at 2.74 and 8 at 2.75 Å) [cuboctahedron]", "Al": "12 Pt at 2.74 Å [cuboctahedron]"}, "shortest_distances_of_other_pairs_Å": {"Cu–Cu": 3.88, "Al–Al": 3.88, "Cu–Al": 3.88}, "lowest_mixture_of_other_formulas": [{"formula": "Pt3Al", "space_group": "P4/mbm", "share_of_atoms": 0.5, "formation_energy_eV_per_atom": -0.736, "structure_is_from": "the Materials Project"}, {"formula": "Pt3Cu", "space_group": "Cmmm", "share_of_atoms": 0.5, "formation_energy_eV_per_atom": -0.141, "structure_is_from": "Alexandria"}], "energy_above_that_mixture_meV_per_atom": 25}, "structure": {"cell": {"a": 3.878, "c": 7.759}, "sites": [["Pt", "1a", 0, 0, 0], ["Pt", "1b", 0, 0, 0.5], ["Pt", "4i", 0, 0.5, 0.251], ["Cu", "1c", 0.5, 0.5, 0], ["Al", "1d", 0.5, 0.5, 0.5]], "relaxed_in": "r²SCAN", "before_relaxation": {"source": "a calculated one from the Alexandria database", "space_group": "P4/mmm", "cell": {"a": 3.923, "c": 7.79}, "sites": [["Pt", "1a", 0, 0, 0], ["Pt", "1b", 0, 0, 0.5], ["Pt", "4i", 0, 0.5, 0.251], ["Cu", "1c", 0.5, 0.5, 0], ["Al", "1d", 0.5, 0.5, 0.5]]}}, "notes_on_the_results": {"notes": ["The relaxed crystal is itself among the listed phases, one from Alexandria.", "No lower state came from starting with parallel or opposed spins."]}, "run_times": {"relaxation_and_ground_state": ["The learned potential PET-MAD, first guess at the structure, which DFT may not use (8 atoms): 11 s on 4 vCPUs (Intel Xeon).", "Our DFT code, r²SCAN single point, 11 runs (8 atoms): from 7 s (72 k-points, spin-polarised) to 17 s (294 k-points, spin-polarised, light settings) on 4 vCPUs (AMD EPYC), summing to 2.2 min.", "Our DFT code, r²SCAN relaxation (8 atoms, 384 k-points, 4 steps): 19 s on 4 vCPUs (AMD EPYC).", "Our DFT code, r²SCAN single point with band energies (8 atoms, 384 k-points, bands at 175 k-points): 16 s on 4 vCPUs (AMD EPYC).", "Our DFT code, r²SCAN single point with density of states (8 atoms, 216 k-points, 1,728-point k-mesh for the density of states): 19 s on 4 vCPUs (AMD EPYC).", "Our DFT code, r²SCAN+SOC single point with density of states (8 atoms, 216 k-points, 1,728-point k-mesh for the density of states): 24 s on 16 vCPUs (AMD EPYC).", "Together these used 20 vCPU-minutes."]}}